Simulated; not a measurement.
{"formula": "Ti3Ir2CuGa2Al", "space_group": "Amm2", "property": "plasma frequency and Fermi velocity", "method": {"name": "r²SCAN", "program": "The DFT code and BoltzTraP2 26.3.1", "known_error": "In our tests on 28 metals, its plasma frequencies missed the measured ones by 13% in the median and were mostly too high, most of all in the magnets Fe and FeSn, at 1.7 and 2.6 times the measured."}, "notes": ["BoltzTraP2 interpolated the bands from 1162 irreducible k-points. The sums over the Fermi surface are at 300 K, without spin–orbit coupling. The plasma frequency is Drude's, unscreened. All electrons are taken to have one mean free path λ, which isn't calculated. Correlations that make electrons heavier are left out.", "These are the figures of the magnetic order that is given, and can change much with that order."], "caution": "Some of these results are doubtful; see the notes after them.", "values": {"plasma_frequency_eV": 1.39, "rms_fermi_velocity_1e5_m_per_s": 2.32, "resistivity_times_mean_free_path_1e-16_ohm_m2": 74.2, "lowest_plasma_frequency_eV": 0.92, "highest_plasma_frequency_eV": 1.84, "resistivity_times_mean_free_path_along_best_axis_1e-16_ohm_m2": 59.6, "resistivity_times_mean_free_path_along_worst_axis_1e-16_ohm_m2": 113}, "structure": {"cell": {"a": 2.973, "b": 12.446, "c": 7.174}, "sites": [["Ti", "2a", 0, 0, 0], ["Ti", "4d", 0, 0.1933, 0.4288], ["Ir", "4e", 0.5, 0.1629, 0.1196], ["Cu", "2a", 0, 0, 0.6197], ["Ga", "4e", 0.5, 0.1399, 0.755], ["Al", "2b", 0.5, 0, 0.3437]], "relaxed_in": "r²SCAN", "starting_structure": "a calculated one from the Open Quantum Materials Database"}, "ground_state": {"method": "r²SCAN", "program": "dft", "energy_above_hull_meV_per_atom": 6, "magnetic_order": "antiferromagnetic"}, "notes_on_the_results": {"notes": ["The plasma frequency is 1.84 eV along b, 1.24 along a and 0.92 along c, with a root mean square of 1.39. On their own k-mesh, these sums have 0.20 states per eV and atom at the Fermi level.", "The resistivity times λ is 59.6 × 10⁻¹⁶ Ω m² along b, 67.5 along a and 113 along c, with a harmonic mean of 74.2.", "In this method it has few carriers, whose number rests on a slight overlap of the bands, so these figures are only rough.", "The remaining notes are on the crystal's structure and ground state.", "Only some starts reach its moments, and DFT often gives such a metal moments that the real one lacks, so this one's may not be real."]}, "run_times": {"this_property": ["r²SCAN single point with band energies, 6 runs (9 atoms, 660 k-points, spin-polarised): from 49 s (bands at 320 k-points) to 88 s (bands at 426 k-points) on 16 vCPUs (AMD EPYC), summing to 6.2 min.", "BoltzTraP2, band interpolation and Boltzmann transport, 3 runs (9 atoms, 8 bands): from 5 s (176 irreducible k-points) to 11 s (1,162 irreducible k-points) on 4 vCPUs (AMD EPYC), summing to 22 s.", "Together these used 1.7 vCPU-hours."]}}